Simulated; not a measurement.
{"formula": "KNaNb2O6", "space_group": "Pm", "property": "spin–orbit splittings at the band edges", "method": {"name": "r²SCAN with spin–orbit coupling", "program": "dft", "known_error": "In our tests on 11 semiconductors with no atom heavier than tellurium, r²SCAN's split-off energies were typically 5% under the measured ones (in Carrier and Wei, arXiv:cond-mat/0403409), while its gaps are usually too narrow, and its spin splittings have had only one test against measurement (Sakano et al., arXiv:1205.3005)."}, "notes": ["The bands, and so the gap, were made self-consistent with spin–orbit coupling, with no atom moved.", "Coordinates of k are in the reciprocal axes of the conventional cell.", "The remaining notes are on the crystal's structure and ground state.", "The gap in r²SCAN is typically 20 to 30% too narrow, by our tests."], "values": {"r²SCAN_gap_without_the_coupling_eV": 2.43, "r²SCAN_gap_with_the_coupling_eV": 2.43, "valence_top_at": "zone-boundary point k = (0.5, 0.5, 0)", "conduction_bottom_at": "Γ", "valence_spin_splitting_meV": 0, "valence_spin_splitting_coefficient_α_eV_Å": "under 0.05", "conduction_spin_splitting_meV": 0, "conduction_spin_splitting_coefficient_α_eV_Å": "under 0.05"}, "structure": {"cell": {"a": 4.053, "b": 3.94, "c": 7.973, "beta": 90.42}, "sites": [["K", "1a", 0, 0, 0], ["Na", "1a", 0.0538, 0, 0.492], ["Nb", "1b", 0.5148, 0.5, 0.7421], ["Nb", "1b", 0.5183, 0.5, 0.248], ["O", "1a", 0.4718, 0, 0.2652], ["O", "1a", 0.4679, 0, 0.7565], ["O", "1b", 0.4635, 0.5, 0.5073], ["O", "1b", 0.481, 0.5, 0.0099], ["O", "1b", 0.9719, 0.5, 0.751], ["O", "1b", 0.9753, 0.5, 0.2636]], "relaxed_in": "r²SCAN", "starting_structure": "a calculated one from the Materials Project"}, "ground_state": {"method": "r²SCAN", "program": "dft", "energy_above_hull_meV_per_atom": 12, "magnetic_order": "none"}, "notes_on_the_results": {"notes": ["Without the coupling, neither edge is a threefold level that lies clear of the other bands, so no split-off energy is given.", "Spins at the valence edge: the band's two branches lie within 1 meV of each other. Near the zone-boundary point k = (0.5, 0.5, 0) they have no splitting that is linear in k, or one with a coefficient under 0.05 eV Å. The fit gives about 0.007, which is too small to be resolved here.", "Spins at the conduction edge: the band's two branches lie within 1 meV of each other. Near Γ they have no splitting that is linear in k, or one with a coefficient under 0.05 eV Å. The fit gives about 0.049, which is too small to be resolved here."]}, "run_times": {"this_property": ["r²SCAN+SOC single point with band energies (10 atoms, 64 k-points, with a search for the band edges over many further k-points): 48 s on 16 vCPUs (Intel Xeon)."]}}